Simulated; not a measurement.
{"formula": "Nb5Mo4Co", "space_group": "P4/mmm", "property": "optical response and colour of a metal", "method": {"name": "r²SCAN", "program": "dft", "known_error": "In our tests on 21 metals, its reflectance near 633 nm missed the measured one by 4 percentage points in the median, but by 19 to 28 in copper, TiN and AuAl₂, and in an earlier test by 38 in VN."}, "notes": ["The spectrum is that of independent particles, without local fields or spin–orbit coupling. The free electrons' damping isn't calculated, but taken as 0.1 eV. The transitions between bands are smeared by 0.1 eV, and their lifetimes, which would smooth peaks and dips, are left out.", "A reflectance is a flat surface's at normal incidence, and the colour is that of its mirror reflection in daylight. They and ε are means over polarisations. The film is free-standing and has that mean ε, and the sunlight is AM1.5G. The sphere is far smaller than the wavelength, and a value for a range is a mean over photon energy.", "These are the figures of the magnetic order that is given, and can change much with that order. The plasma energy and colour can be far off if the moments are false.", "The lowest plasmon is taken as the first energy at which ε₁ rises through zero with an ε₂ under 2, or under 5 if that zero is sharp. The strongest peak of energy loss can lie far higher. Over 8 eV ε₁ often grazes zero, so the plasmon can be many eV wide, and another zero could have counted. Its energy hasn't been tested against measurement.", "The remaining notes are on the crystal's structure and ground state.", "r²SCAN puts the magnetic metals Cr, Fe and Co too low in energy beside many of their compounds, so one that has been made can seem unstable, most of all where that element is among its competing phases.", "r²SCAN can give a metal moments that are too large, or that the real one lacks, and can choose the wrong order."], "caution": "The crystal's structure or ground state is in some doubt; see the notes after the results.", "values": {"unscreened_plasma_energy_of_free_electrons_eV": 5.72, "least_unscreened_plasma_energy_over_polarisations_eV": 4.44, "polarisation_of_plasmon_and_onset": "across c", "lowest_plasmon_eV": 11.28, "interband_onset_eV": null, "reflectance_percent": {"450 nm": 56, "550 nm": 56, "633 nm": 61, "650 nm": 61}, "permittivity_at_633_nm": {"ε1": -4.1, "ε2": 25}, "interband_ε2": {"0.5 eV": 139, "0.75 eV": 55, "1 eV": 50, "1.25 eV": 39, "1.5 eV": 31, "2 eV": 24, "3 eV": 21, "5 eV": 19}, "plasmonic_quality_−ε1/ε2_at_633_nm": 0.16, "colour_CIELAB": {"L*": 80, "a*": 2, "b*": 1, "C*": 2}, "sunlight_absorbed_by_an_opaque_piece_percent": 34, "daylight_through_a_10_nm_film_percent": 18, "width_of_hyperbolic_range_eV": 0.0, "absorption_of_a_small_sphere_in_water_um2_per_um3": {"400 to 700 nm": 11, "700 to 1350 nm": 3.7}, "mean_interband_ε2_from_800_to_2500_nm": 55}, "structure": {"cell": {"a": 3.21, "c": 15.828}, "sites": [["Nb", "1a", 0, 0, 0], ["Nb", "2g", 0, 0, 0.2045], ["Nb", "2g", 0, 0, 0.4054], ["Mo", "2h", 0.5, 0.5, 0.1015], ["Mo", "2h", 0.5, 0.5, 0.3059], ["Co", "1d", 0.5, 0.5, 0.5]], "relaxed_in": "r²SCAN", "starting_structure": "a calculated one from the Alexandria database"}, "ground_state": {"method": "r²SCAN", "program": "dft", "energy_above_hull_meV_per_atom": 25, "magnetic_order": "ferromagnetic", "kind_of_order_is_decided_in_this_method": false}, "notes_on_the_results": {"notes": ["The free electrons' plasma energy is 5.72 eV (6.3 across c and 4.4 along c). The plasmon is given for light polarised across c, where the crystal conducts best. That polarisation's ε₁ first rises through zero at 2.30 eV, but with an ε₂ of 25 that is too damped to count as a plasmon. The lowest zero that is sharp, or has little loss, is the plasmon at 11.28 eV.", "For light polarised across c, the ε₂ of the transitions between bands is already over 1 at 0.3 eV, the lowest energy that is looked at, so no onset is given. A clear window, in which it stays under 1 just above the plasmon, is looked for only where the plasmon lies under 5 eV.", "The absorption of a small sphere of it in water has no strong, clear peak between 0.5 and 5 eV, but rises to 26 μm² per μm³ by 5 eV. The sphere's plasmon needs ε₁ near −3.5 and a small ε₂.", "From 3.46 eV to 3.96 eV, ε₁ is negative for one polarisation and positive for another, and that is the widest of several such stretches. But to count as hyperbolic it has to be larger in size than ε₂ in both, and no such range is 0.05 eV wide. Within that stretch it comes nearest at 3.81 eV, where ε is −0.50 + 20i across c and 0.58 + 21i along c.", "The remaining notes are on the crystal's structure and ground state.", "The magnetic order is undecided, since the lowest states are too close to rank with confidence."]}, "run_times": {"this_property": ["r²SCAN single point with independent-particle optics (10 atoms, 512 k-points, 128-point k-mesh for the optics, 172 bands, k·p interpolation between the k-points, spin-polarised): 3.9 min on 4 vCPUs (AMD EPYC)."]}}